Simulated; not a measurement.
{"formula": "Ca9In3O2", "space_group": "C2/m", "property": "a calculation that gave no result", "of": {"calculation": "the Raman spectrum"}, "method": {"name": "the Raman spectrum, for the crystal as relaxed in r²SCAN", "program": "dft"}, "notes": ["The remaining notes are on the crystal's structure and ground state.", "r²SCAN can give a metal moments that are too large, or that the real one lacks, and can choose the wrong order."], "structure": {"cell": {"a": 11.847, "b": 7.118, "c": 8.568, "beta": 93.55}, "sites": [["Ca", "2a", 0, 0, 0], ["Ca", "4e", 0.25, 0.25, 0], ["Ca", "4i", 0.3341, 0, 0.3219], ["Ca", "8j", 0.0915, 0.2379, 0.3236], ["In", "2b", 0, 0.5, 0], ["In", "4i", 0.1645, 0, 0.663], ["O", "4i", 0.1688, 0, 0.1646]], "relaxed_in": "r²SCAN", "starting_structure": "a calculated one from the Alexandria database"}, "ground_state": {"method": "r²SCAN", "program": "dft", "energy_above_hull_meV_per_atom": 22, "magnetic_order": "ferrimagnetic", "kind_of_order_is_decided_in_this_method": false}, "notes_on_the_results": {"notes": ["The electrons, or their response, did not reach self-consistency.", "The remaining notes are on the crystal's structure and ground state.", "The crystal's relaxation began in space group P-3m1 with 14 atoms in the primitive cell, and didn't keep that symmetry."]}, "run_times": {"this_calculation": ["r²SCAN finite-difference Γ-point phonons with their ground state, with its SCF unconverged, 2 runs (56 atoms, 100 k-points, spin-polarised): 79 min to 2.9 h each on 32 vCPUs (Intel Xeon)."]}}